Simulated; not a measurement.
{"formula": "CoGa3", "space_group": "P4_2/mnm", "property": "surface energy and work function", "of": {"face": "(1 1 1)", "terminations": ["2 Ga, with Co at 0.25 Å beneath it as cut", "Ga, with 2 Ga at 0.17 Å beneath it as cut"]}, "method": {"name": "r²SCAN on a slab", "program": "dft", "known_error": "In our r²SCAN tests, work functions were 0.2 eV too low on average and up to 0.7 (37 faces of 16 crystals), and five elements' mean surface energies within 21% of measurement; compounds' are untested."}, "notes": ["The slab has no spin, so any moment that Co would take up at the face is left out.", "The surface stress is rough: in our test on one face of a metal, it went from 0.8 to 1.9 N/m with the mesh and the thickness.", "The cut breaks 19.2 Ga–Ga (2.66 to 2.87 Å), 13.3 Co–Ga (2.33 to 2.46 Å) and 1.5 Co–Co (2.73 Å) bonds per nm², for the two new faces together.", "The slab's two sides differ, so its energy and stress are their means, and any pair of numbers is in the order of the terminations.", "The slab is bare and stoichiometric. A learned potential (PET-OMat) chose its cut and starting positions, from which r²SCAN relaxed it, with its middle held. A reconstruction may have been missed, and no other thickness was tried."], "values": {"mean_surface_energy_J_per_m2": 1.06, "work_function_eV": [4.6, 4.37], "mean_tensile_surface_stress_averaged_over_directions_N_per_m": 1.9, "outer_atoms_move_out_from_slab_middle_A": [{"Ga": -0.11}, {"Ga": 0.13}]}, "structure": {"cell": {"a": 6.179, "c": 6.404}, "sites": [["Co", "4f", 0.1561, 0.1561, 0], ["Ga", "4c", 0, 0.5, 0], ["Ga", "8j", 0.3481, 0.3481, 0.2578]], "relaxed_in": "r²SCAN", "starting_structure": "a measured one from the Crystallography Open Database", "slab": {"atoms": 48, "thickness_A": 10.8, "surface_cell": {"a": 8.74, "b": 8.9, "gamma": 60.6}}}, "ground_state": {"method": "r²SCAN", "program": "dft", "energy_above_hull_meV_per_atom": 0, "magnetic_order": "none"}, "notes_on_the_results": {"notes": ["Another cut of this face gives 1.08 J/m²."]}, "run_times": {"this_property": ["The learned potential PET-OMat, first guess at the structure, which DFT may not use (16 atoms): 8 s on 4 vCPUs (Intel Xeon).", "The learned potential PET-OMat, screening and relaxations of candidate slabs, 3 runs (at most 112 atoms): from 71 s (1 face) to 6.8 min (13 faces) on 16 vCPUs, summing to 9.9 min.", "r²SCAN relaxation in a fixed cell, 6 runs (cell with vacuum): from 54 s (32 atoms, 36 k-points, 6 steps) to 3.1 min (64 atoms, 25 k-points, 6 steps) on 16 vCPUs, summing to 12 min.", "r²SCAN single point, 12 runs: from 17 s (16 atoms, 891 k-points) to 3.0 min (64 atoms, 49 k-points, cell with vacuum) on 16 vCPUs, summing to 17 min.", "Together these used 10 vCPU-hours.", "These runs were for 6 cuts of its faces together."]}}